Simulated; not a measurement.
{"formula": "Ba3Pt2", "space_group": "R-3c", "property": "magnetic ground state among collinear orders", "method": {"name": "r²SCAN", "program": "dft", "known_error": "On metals with no moment on V to Ni or in an f shell in our tests, it told rightly whether a magnet has a net moment or is an antiferromagnet in 4 of 7, gave moments to 7 of 18 that have no magnetic order, and made weak magnets' moments several times too large. Its competing phases and elements may have used any of our builds. Put on one zero, their energies agreed within 0.13 meV per atom in nine of ten, but about one magnetic run in fifty ended in another state."}, "notes": ["The values with spin–orbit coupling rest on a further run, with no atom moved and the spins started along c. All the others leave it out.", "This is the lowest state found from two collinear starts."], "caution": "Some of these results are doubtful; see the notes after them.", "values": {"magnetic_order": "ferromagnetic", "kind_of_order_is_decided_in_this_method": false, "net_moment_μB_per_formula_unit": 0.19, "magnetisation_T": 0.011, "spin_polarisation_at_fermi_level_percent": -34, "with_spin_orbit": {"net_spin_moment_μB_per_formula_unit": 0.26}, "without_it_on_the_same_k_points": {"net_spin_moment_μB_per_formula_unit": 0.28}}, "structure": {"cell": {"a": 7.798, "c": 22.181}, "sites": [["Ba", "18e", 0.3163, 0, 0.25], ["Pt", "12c", 0, 0, 0.1597]], "relaxed_in": "r²SCAN", "starting_structure": "a calculated one from the Alexandria database"}, "ground_state": {"method": "r²SCAN", "program": "dft", "energy_above_hull_meV_per_atom": 42}, "notes_on_the_results": {"notes": ["The polarisation is averaged over about 0.1 eV, and is negative since it favours the minority spin.", "Another structure of this formula, one built by analogy with a form of Sr₃Pt₂, in space group R-3, lies 22 meV per atom below the crystal.", "The magnetic order is undecided, since no order with opposed spins was tried. The values are for parallel spins. The moment lies between the atoms. DFT often gives a metal weak moments that the real one lacks, so this one's may not be real.", "Its states at the Fermi level have no value with spin–orbit coupling, since the ground state and the further runs with it and without it don't all have the same net moment, which may or may not be the coupling's doing."]}}